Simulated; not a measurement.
{"formula": "Au5In2Ge2", "space_group": "C2/m", "property": "optical response and colour of a metal", "method": {"name": "r²SCAN", "program": "dft", "known_error": "In our tests on 21 metals, its reflectance near 633 nm missed the measured one by 4 percentage points in the median, but by 19 to 28 in copper, TiN and AuAl₂, and in an earlier test by 38 in VN."}, "notes": ["The spectrum is that of independent particles, without local fields or spin–orbit coupling. The free electrons' damping isn't calculated, but taken as 0.1 eV. The transitions between bands are smeared by 0.1 eV, and their lifetimes, which would smooth peaks and dips, are left out.", "A reflectance is a flat surface's at normal incidence, and the colour is that of its mirror reflection in daylight. They and ε are means over polarisations. The film is free-standing and has that mean ε, and the sunlight is AM1.5G. The sphere is far smaller than the wavelength, and a value for a range is a mean over photon energy.", "r²SCAN puts the filled d bands of Au too high, so any transitions from them begin too low, in a true metal by some tenths of an eV.", "The lowest plasmon is taken as the first energy at which ε₁ rises through zero with an ε₂ under 2, or under 5 if that zero is sharp. The strongest peak of energy loss can lie far higher. Over 8 eV ε₁ often grazes zero, so the plasmon can be many eV wide, and another zero could have counted. Its energy hasn't been tested against measurement."], "structure": {"cell": {"a": 13.338, "b": 4.171, "c": 8.378, "beta": 124.82}, "sites": [["Au", "2a", 0, 0, 0], ["Au", "4i", 0.0852, 0, 0.7504], ["Au", "4i", 0.3953, 0, 0.6913], ["In", "4i", 0.3393, 0, 0.9767], ["Ge", "4i", 0.1575, 0, 0.5254]], "relaxed_in": "r²SCAN", "starting_structure": "a calculated one from the Alexandria database"}, "values": {"unscreened_plasma_energy_of_free_electrons_eV": 5.5, "least_unscreened_plasma_energy_over_polarisations_eV": 4.8, "polarisation_of_plasmon_and_onset": "in the direction in which the crystal conducts best", "lowest_plasmon_eV": 10.5, "interband_onset_eV": null, "reflectance_percent": {"450 nm": 71, "550 nm": 71, "633 nm": 70, "650 nm": 71}, "permittivity_at_633_nm": {"ε1": -16, "ε2": 21}, "interband_ε2": {"0.5 eV": 95, "0.75 eV": 82, "1 eV": 55, "1.25 eV": 40, "1.5 eV": 30, "2 eV": 20, "3 eV": 8.4, "5 eV": 4.5}, "plasmonic_quality_−ε1/ε2_at_633_nm": 0.75, "colour_CIELAB": {"L*": 87, "a*": -1, "b*": 0, "C*": 1}, "sunlight_absorbed_by_an_opaque_piece_percent": 27, "daylight_through_a_10_nm_film_percent": 20, "width_of_hyperbolic_range_eV": 0.0, "absorption_of_a_small_sphere_in_water_um2_per_um3": {"400 to 700 nm": 13, "700 to 1350 nm": 3.2}, "mean_interband_ε2_from_800_to_2500_nm": 59}, "ground_state": {"method": "r²SCAN", "program": "dft", "energy_above_hull_meV_per_atom": 80, "magnetic_order": "none"}, "notes_on_the_results": {"notes": ["The free electrons' plasma energy is 5.50 eV (6.2 at 45° from a, 5.4 along b and 4.8 at 10° from c). The plasmon is given for light polarised in the direction in which the crystal conducts best. With the transitions between bands, the lowest plasmon lies at 10.50 eV, where that polarisation's ε₁ rises through zero and ε₂, with the free electrons' part, is 1.7.", "For light polarised in the direction in which the crystal conducts best, the ε₂ of the transitions between bands is already over 1 at 0.3 eV, the lowest energy that is looked at, so no onset is given. A clear window, in which it stays under 1 just above the plasmon, is looked for only where the plasmon lies under 5 eV.", "At 633 nm, by axis, ε is −28 + 20i at 50° from a, −13 + 23i at 15° from c and −7.3 + 20i along b. Depending on the polarisation, the reflectance runs from 62 to 81%, a contrast of 19 points.", "The absorption of a small sphere of it in water has no strong, clear peak between 0.5 and 5 eV, but rises to 111 μm² per μm³ by 5 eV. The sphere's plasmon needs ε₁ near −3.5 and a small ε₂."]}, "run_times": {"this_property": ["r²SCAN single point with independent-particle optics (9 atoms, 360 k-points, 180-point k-mesh for the optics, 131 bands, k·p interpolation between the k-points): 37 s on 16 vCPUs (AMD EPYC)."]}}